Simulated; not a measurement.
{"reaction": "[Ce(H₂O)₈]³⁺ + C₅H₇NO₄²⁻ ⇌ [Ce(C₅H₇NO₄)(H₂O)₅]⁺ + 3 H₂O", "what": "Binding of C₅H₇NO₄²⁻, to give Ce(III) with 1 × L-glutamate, at a net charge of +1", "ligand": {"name": "L-glutamate", "as_a_neutral_molecule": "C₅H₉NO₄", "SMILES_without_its_movable_protons,_and_with_its_donors_numbered": "[NH2:1][C@@H](CCC([O-:4])=[O:5])C([O-:2])=[O:3]"}, "about": "An equilibrium in water at 25 °C and infinite dilution, of the sort that decides what wet etches, cleans and polishes dissolve and keep in solution. A complex here has one central atom, and is given in its lowest form found, with whatever number of bound waters that has. Ions and ligands are crossed to fill series, so many of these species would really precipitate, polymerise or react further, or form too slowly to be seen, and none of that is considered.", "series": ["Binding of C₅H₇NO₄²⁻, to give M(III) with 1 × L-glutamate, at a net charge of +1", "Binding of L, with a charge of −2, to give Ce(III) with 1 × L, at a net charge of +1", "Binding of C₅H₇NO₄²⁻, to give Ce(III) with n × L-glutamate, at a net charge of +3 − 2n"], "method": {"solvent": "There are two models of the water, both inside a continuum. The fuller one gives each solute 12 explicit outer waters, beyond any that are bound to its centre. The other has no outer waters. The continuum has no hydrogen bonds, and hydrates small or highly charged ions too weakly, so without outer waters a reaction that neutralises charge is often too favourable by many powers of ten.", "structures": "The learned potential OrbMol-v2, with a cheap continuum and corrections from DFT, searched the number of bound waters, the donors, the protons' places, the shape and the conformation. The lowest forms were then relaxed in B3LYP-D4 by PySCF, in C-PCM water with SMD's radii, with def2-SVP on H to F, def2-TZVP on heavier atoms (less the main groups' f functions), and diffuse functions on N, chalcogens and halogens. They were ranked by their free energy in ωB97M-V, the main method, less 8 kJ/mol for each bound water, which is our estimate of its gain from outer waters. The lowest was given outer waters, as were any close second and any likely form with one or two more bound waters, which may last only among outer ones. The lowest of those was then taken, by that method and the potential's vibrations, or by DFT's own where those were in doubt. It's used in every method. The model with no outer waters uses the form from which that cluster was begun, which needn't be its own lowest. Except under its clusters, a species is described below as it is with no outer waters.", "outer_waters": "The learned potential searched about 250 arrangements of the outer waters on that form, and B3LYP-D4 relaxed the whole of the likeliest cluster in which the solute keeps its protons and ligands. Its vibrations are from one-sided differences of DFT's forces, less the potential's estimate of their anharmonic error. A solute X has the chemical potential of X(H₂O)₁₂, less that of (H₂O)₁₂ at a twelfth of the liquid's concentration. One minimum so stands for the liquid's many arrangements. Bound waters may come off as it relaxes, which leaves more than 12 outer ones, and those further ones are subtracted at water's own chemical potential. The solute's conformation isn't searched again among the waters, so it may keep an inner hydrogen bond that they would really open. A free ligand, or an ion with only water's ligands, usually has the mean of two or three independent searches. Any CCSD(T) value with outer waters is ωB97M-V's, plus what CCSD(T) changes in the reaction without them, in which each proton is for this counted as H₃O⁺ less H₂O. There is none if a species has another form among the waters.", "free_energies": "All methods share the terms for nuclear motion: a rigid rotor with B3LYP-D4's unscaled harmonic vibrations, from differences of its forces, with Grimme's free-rotor entropy for modes under about 100 cm⁻¹. Small imaginary wavenumbers, which waters' nearly free turns often give, count as real. The terms include the spin's multiplicity and the symmetry number, which for a complex and its clusters is that of its donors on the nearest ideal polyhedron, halved if it's chiral and its ligand isn't. A linear complex has the whole molecule's, if that is larger. Other forms, conformers and orbital degeneracy aren't counted. Solutes are at 1 mol/L, and water is the pure liquid.", "stand_ins": "So it searched again, with a closed-shell element standing in for the centre, for the forms and outer waters of [Ce(H₂O)₈]³⁺, and for the forms and outer waters of [Ce(C₅H₇NO₄)(H₂O)₅]⁺. DFT relaxed both results with the real element, and the second was taken if it was clearly lower or a new form.", "energies": "Final energies are single points by PySCF, in the def2-TZVPD basis with density fitting, in SMD's continuum of water at 25 °C, with SMD18's radii for Br and I and at least 2 Å for each metal. Elements past Kr have def2's scalar-relativistic core potentials, and there is no other relativity, no spin–orbit coupling and no counterpoise correction. The second continuum is C-PCM, with 1.2 times the van der Waals radii (1.32 Å for H, and at least 2.4 Å for metals) and no surface tensions. The values in a vacuum are on the same structures. There most ions with two or more negative charges don't bind their last electrons, which only the basis holds in. Ce has def2-TZVP, with no diffuse functions. Open shells are unrestricted. Several fillings of the centre's open shell were tried where its levels lie close. ", "water": "With outer waters, a water molecule's chemical potential is the step from (H₂O)₁₂ to (H₂O)₁₃, by the means of about 16 searches of each. Without them, it's that of one molecule in the continuum, at 55.34 mol/L.", "properties": "Charges, spins and Wiberg's bond orders are of ωB97M-V's orbitals in SMD, in intrinsic atomic orbitals that are built on the free atoms' Hartree–Fock orbitals. The frontier levels are that calculation's too, where the lowest empty one is often a diffuse state, and the dipole is about the centre of mass.", "tests": "Of 464 species that were searched again with twice the starts, 13 came out over 14 kJ/mol lower with outer waters, which is 2.5 powers of ten in a constant, and 13 as much higher. The largest fall was 25 kJ/mol. Of 925 searches of outer waters on ions that had several, 1 ended over 25 kJ/mol above their middle one, or the lower of two. Such a stray is left out, but wouldn't be noticed in a complex with a ligand, which nearly always has only one. In 189 reactions with no outer waters, ωB97M-V/def2-QZVPPD was 2.9 kJ/mol from the main method on average (4.2% of their free energies' mean size). In 189 reactions with no outer waters, ωB97M-V by Psi4 was 0.9 kJ/mol from the main method on average (1.3% of their free energies' mean size).", "runs": "The runs below include those on rival forms, whose warnings needn't apply to the forms that are used."}, "results": [{"model": "with 12 outer waters", "equation": "[Ce(H₂O)₈]³⁺ + C₅H₇NO₄²⁻ ⇌ [Ce(C₅H₇NO₄)(H₂O)₅]⁺ + 3 H₂O", "known_error": "Against 553 binding constants that were measured, or follow from measured constants, ωB97M-V's values with 12 outer waters were 2.5 powers of ten off on average (50% of their mean size), with a mean error of +1.8. The other methods' average misses were: PBE0-D3(BJ) 3.3, r²SCAN-D4 2.9, CCSD(T) 2.5 (on 131). Between like-charged cases that differ only in the ion or the ligand, the 2741 changes were off by 67% of their measured mean size, and 92% of the 1754 of a power of ten or more had the right sign. Within one oxidation state, the 2708 changes were off by 67% of their measured mean size, and 92% of the 1736 of a power of ten or more had the right sign. The check of ωB97M-V, whose marks were 2 powers of ten, 50% and 85%, was missed. For the 172 with a ligand that we class, like this one, as binding by two donors, the mean error was +2.3, with a standard deviation of 1.8. For the 22 with this case's charges, the mean error was +1.6, with a standard deviation of 1.7. For the 12 with this ion, the mean error was +1.8, with a standard deviation of 2.0. For the 4 with this ligand, the mean error was +2.7.", "scatter": "Independent searches of one solute's outer waters scatter by about 6 kJ/mol, which here is a standard deviation of about 1.4 in the value.", "log₁₀ K of binding": {"ωB97M-V": 8.3, "PBE0-D3(BJ)": 10.7, "r²SCAN-D4": 9.4}, "agreement": "The 3 methods agree in sign, and span 2.4, or 29% of ωB97M-V's value. They share the structures and the model of the water, whose errors aren't in that spread."}, {"model": "with no outer waters", "equation": "[Ce(H₂O)₈]³⁺ + C₅H₇NO₄²⁻ ⇌ [Ce(C₅H₇NO₄)(H₂O)₅]⁺ + 3 H₂O", "known_error": "Against 553 binding constants that were measured, or follow from measured constants, ωB97M-V's values with no outer waters were 9.3 powers of ten off on average (185% of their mean size), with a mean error of +9.3. The other methods' average misses were: PBE0-D3(BJ) 10.0, r²SCAN-D4 10.1, LC-ωPBE-D3(BJ) 10.4, CCSD(T) 9.1 (on 188). Between like-charged cases that differ only in the ion or the ligand, the 2741 changes were off by 121% of their measured mean size, and 93% of the 1754 of a power of ten or more had the right sign. Within one oxidation state, the 2708 changes were off by 120% of their measured mean size, and 93% of the 1736 of a power of ten or more had the right sign. The check of ωB97M-V, whose marks were 2 powers of ten, 50% and 85%, was missed. For the 172 with a ligand that we class, like this one, as binding by two donors, the mean error was +9.8, with a standard deviation of 4.6. For the 22 with this case's charges, the mean error was +14.4, with a standard deviation of 6.3. For the 12 with this ion, the mean error was +8.8, with a standard deviation of 4.4. For the 4 with this ligand, the mean error was +13.5.", "log₁₀ K of binding": {"ωB97M-V": 18.4, "PBE0-D3(BJ)": 19.4, "r²SCAN-D4": 18.7, "LC-ωPBE-D3(BJ)": 19.7}, "agreement": "The 4 methods agree in sign, and span 1.3, or 7% of ωB97M-V's value. They share the structures and the model of the water, whose errors aren't in that spread.", "in_another_continuum": {"ωB97M-V in C-PCM": 31.8}}], "free_energy's_parts_kJ_per_mol": {"ωB97M-V energy in a vacuum": -2194.9, "ωB97M-V SMD solvation": 2106.6, "B3LYP-D4 nuclear motion, with spin and symmetry": -16.4, "total with no outer waters": -104.7, "ωB97M-V change to the model with outer waters": 57.6, "total with 12 outer waters": -47.2}, "species": [{"species": "[Ce(H₂O)₈]³⁺", "spin": "doublet", "spins_tried": ["doublet"], "ωB97M-V_⟨S²⟩": 0.75, "coordination_number": 8, "shape": "square antiprismatic", "bonds_to_the_centre": [{"donor": "H₂O", "B3LYP-D4_lengths_Å": [2.553, 2.557, 2.558, 2.562, 2.57, 2.571, 2.587, 2.587], "ωB97M-V_bond_orders": [0.32, 0.32, 0.32, 0.32, 0.31, 0.31, 0.3, 0.3]}], "ωB97M-V_charges_e": {"Ce": 1.59, "H₂O, on average": 0.18}, "ωB97M-V_spin_on_the_centre": 1.0, "most_positive_proton": {"on": "O", "ωB97M-V_charge_e": 0.432, "B3LYP-D4_bond_length_Å": 0.971}, "ωB97M-V_levels_eV": {"highest filled": -9.406, "lowest empty": 0.148}, "ωB97M-V_dipole_D": 0.64, "ωB97M-V_SMD_solvation_energy_kJ_per_mol": -1853.2, "B3LYP-D4_zero_point_energy_kJ_per_mol": 493.0, "symmetry_number": 8, "searched": {"relaxations by the learned potential": 528, "constitutions ranked by DFT": 22, "forms that DFT began to relax": 13}, "other_forms": [{"form": "[Ce(H₂O)₉]³⁺", "spin": "doublet", "shape": "tricapped trigonal prismatic", "donors": {"H₂O": 9}, "free_energy_above_it_with_no_outer_waters_kJ_per_mol": {"ωB97M-V": -2.5, "PBE0-D3(BJ)": 3.0, "r²SCAN-D4": -5.6, "LC-ωPBE-D3(BJ)": 4.5}}, {"form": "[Ce(H₂O)₇]³⁺", "spin": "doublet", "shape": "capped octahedral", "donors": {"H₂O": 7}, "free_energy_above_it_with_no_outer_waters_kJ_per_mol": {"ωB97M-V": 10.2, "PBE0-D3(BJ)": 6.1, "r²SCAN-D4": 14.4, "LC-ωPBE-D3(BJ)": 4.2}}], "forms_compared_with_outer_waters": {"about": "Each is from its own search, and as DFT left it. ", "forms": [{"form": "[Ce(H₂O)₈]³⁺", "spin": "doublet", "shape": "square antiprismatic", "donors": {"H₂O": 8}}, {"form": "[Ce(H₂O)₉]³⁺", "spin": "doublet", "shape": "capped square antiprismatic", "donors": {"H₂O": 9}}]}, "its_clusters_with_outer_waters": [{"hydrogen_bonds_given_to_the_outer_waters": 15, "hydrogen_bonds_taken_from_them": 6, "ωB97M-V_charge_on_them_e": 0.63, "B3LYP-D4_bonds_to_the_centre_Å": {"H₂O": [2.527, 2.54, 2.597, 2.598, 2.6, 2.601, 2.615, 2.618]}, "ωB97M-V_chemical_potential_less_that_with_no_outer_waters_kJ_per_mol": -4.1}, {"hydrogen_bonds_given_to_the_outer_waters": 15, "hydrogen_bonds_taken_from_them": 2, "ωB97M-V_charge_on_them_e": 0.85, "B3LYP-D4_bonds_to_the_centre_Å": {"H₂O": [2.527, 2.531, 2.538, 2.554, 2.568, 2.568, 2.625, 2.665]}, "ωB97M-V_chemical_potential_less_that_with_no_outer_waters_kJ_per_mol": -20.2}]}, {"species": "C₅H₇NO₄²⁻", "spin": "singlet", "most_positive_proton": {"on": "N", "ωB97M-V_charge_e": 0.292, "B3LYP-D4_bond_length_Å": 1.022}, "ωB97M-V_most_negative_donor's_charge_e": -0.79, "ωB97M-V_levels_eV": {"highest filled": -8.97, "lowest empty": 1.193}, "ωB97M-V_dipole_D": 11.01, "ωB97M-V_SMD_solvation_energy_kJ_per_mol": -866.5, "B3LYP-D4_zero_point_energy_kJ_per_mol": 330.0, "symmetry_number": 1, "searched": {"relaxations by the learned potential": 220, "constitutions ranked by DFT": 1, "forms that DFT began to relax": 5}, "its_clusters_with_outer_waters": [{"hydrogen_bonds_given_to_the_outer_waters": 0, "hydrogen_bonds_taken_from_them": 9, "ωB97M-V_charge_on_them_e": -0.71, "ωB97M-V_chemical_potential_less_that_with_no_outer_waters_kJ_per_mol": -39.1}, {"hydrogen_bonds_given_to_the_outer_waters": 1, "hydrogen_bonds_taken_from_them": 10, "ωB97M-V_charge_on_them_e": -0.72, "ωB97M-V_chemical_potential_less_that_with_no_outer_waters_kJ_per_mol": -47.2}, {"hydrogen_bonds_given_to_the_outer_waters": 1, "hydrogen_bonds_taken_from_them": 10, "ωB97M-V_charge_on_them_e": -0.74, "ωB97M-V_chemical_potential_less_that_with_no_outer_waters_kJ_per_mol": -45.8}]}, {"species": "[Ce(C₅H₇NO₄)(H₂O)₅]⁺", "spin": "doublet", "spins_tried": ["doublet"], "ωB97M-V_⟨S²⟩": 0.75, "coordination_number": 8, "shape": "square antiprismatic", "bonds_to_the_centre": [{"donor": "carboxyl O (like atom 4) of C₅H₇NO₄", "B3LYP-D4_lengths_Å": [2.413], "ωB97M-V_bond_orders": [0.46]}, {"donor": "carboxyl O (like atom 2) of C₅H₇NO₄", "B3LYP-D4_lengths_Å": [2.424], "ωB97M-V_bond_orders": [0.46]}, {"donor": "amine N of C₅H₇NO₄", "B3LYP-D4_lengths_Å": [2.668], "ωB97M-V_bond_orders": [0.32]}, {"donor": "H₂O", "B3LYP-D4_lengths_Å": [2.593, 2.602, 2.607, 2.611, 2.629], "ωB97M-V_bond_orders": [0.29, 0.29, 0.28, 0.28, 0.28]}], "ωB97M-V_charges_e": {"Ce": 1.44, "C₅H₇NO₄": -1.17, "H₂O, on average": 0.15}, "ωB97M-V_spin_on_the_centre": 1.01, "most_positive_proton": {"on": "O", "ωB97M-V_charge_e": 0.429, "B3LYP-D4_bond_length_Å": 0.97}, "ωB97M-V_levels_eV": {"highest filled": -8.773, "lowest empty": 0.342}, "ωB97M-V_dipole_D": 25.49, "ωB97M-V_SMD_solvation_energy_kJ_per_mol": -520.7, "B3LYP-D4_zero_point_energy_kJ_per_mol": 648.8, "symmetry_number": 1, "searched": {"relaxations by the learned potential": 1032, "constitutions ranked by DFT": 138, "forms that DFT began to relax": 32}, "other_forms": [{"form": "[Ce(C₅H₇NO₄)(H₂O)₆]⁺", "spin": "doublet", "shape": "tricapped trigonal prismatic", "donors": {"amine N of C₅H₇NO₄": 1, "carboxyl O (like atom 4) of C₅H₇NO₄": 1, "carboxyl O (like atom 2) of C₅H₇NO₄": 1, "H₂O": 6}, "free_energy_above_it_with_no_outer_waters_kJ_per_mol": {"ωB97M-V": 4.2, "PBE0-D3(BJ)": 10.2, "r²SCAN-D4": -0.3, "LC-ωPBE-D3(BJ)": 12.2}}], "B3LYP-D4_harmonic_wavenumbers_cm⁻¹": "20 28 46 56 58 60 64 67 75 79 88 95 100 108 118 122 136 143 177 186 200 203 210 217 230 233 251 253 260 265 267 274 311 319 351 374 378 379 384 446 461 472 522 561 621 652 751 796 810 842 886 923 962 1013 1038 1047 1124 1161 1192 1252 1312 1344 1354 1364 1407 1416 1434 1459 1557 1563 1564 1566 1567 1602 1611 1616 3043 3056 3063 3112 3123 3404 3480 3551 3756 3756 3758 3758 3806 3834 3835 3837 3839", "B3LYP-D4_atoms_Å": "Ce 0.000 0.000 0.000; N 1.175 1.760 -1.624; C 0.498 3.065 -1.721; C -0.377 3.170 -2.983; C -1.648 2.301 -3.026; C -1.353 0.818 -2.868; O -1.648 0.278 -1.741; O -0.786 0.189 -3.792; C -0.305 3.330 -0.432; O -0.429 2.354 0.388; O -0.787 4.463 -0.255; H 2.045 1.867 -1.097; H 1.456 1.434 -2.551; H 1.240 3.879 -1.789; H -0.682 4.221 -3.094; H 0.263 2.937 -3.850; H -2.350 2.615 -2.242; H -2.133 2.458 -4.002; O 0.941 -1.241 -2.119; O 2.546 -0.255 0.423; O 0.168 -2.496 0.748; O -2.296 -0.406 1.154; O 0.406 0.258 2.563; H 2.789 -0.576 1.306; H -3.019 -0.681 0.568; H -0.117 0.961 2.980; H 0.362 -0.923 -2.855; H 0.819 -3.052 0.291; H -2.332 -1.012 1.910; H -0.660 -3.002 0.725; H 3.029 -0.820 -0.201; H 0.794 -2.198 -2.069; H 0.247 -0.532 3.104", "forms_compared_with_outer_waters": {"about": "Each is from its own search, and as DFT left it. Their free energies are by ωB97M-V and the learned potential's vibrations, and are unsure by about 10 kJ/mol. ", "forms": [{"form": "[Ce(C₅H₇NO₄)(H₂O)₅]⁺", "spin": "doublet", "shape": "square antiprismatic", "donors": {"amine N of C₅H₇NO₄": 1, "carboxyl O (like atom 4) of C₅H₇NO₄": 1, "carboxyl O (like atom 2) of C₅H₇NO₄": 1, "H₂O": 5}, "free_energy_kJ_per_mol": 0}, {"form": "[Ce(C₅H₇NO₄)(H₂O)₆]⁺", "spin": "doublet", "shape": "capped square antiprismatic", "donors": {"amine N of C₅H₇NO₄": 1, "carboxyl O (like atom 4) of C₅H₇NO₄": 1, "carboxyl O (like atom 2) of C₅H₇NO₄": 1, "H₂O": 6}, "free_energy_kJ_per_mol": 11}]}, "its_clusters_with_outer_waters": [{"hydrogen_bonds_given_to_the_outer_waters": 10, "hydrogen_bonds_taken_from_them": 6, "ωB97M-V_charge_on_them_e": 0.26, "B3LYP-D4_bonds_to_the_centre_Å": {"carboxyl O (like atom 2) of C₅H₇NO₄": [2.434], "carboxyl O (like atom 4) of C₅H₇NO₄": [2.452], "amine N of C₅H₇NO₄": [2.691], "H₂O": [2.531, 2.538, 2.611, 2.633, 2.658]}, "ωB97M-V_chemical_potential_less_that_with_no_outer_waters_kJ_per_mol": -25.7}], "the_first_cluster's_B3LYP-D4_atoms_Å": "Ce 0.000 0.000 0.000; N 1.374 1.308 -1.908; C 1.231 2.771 -1.892; C 0.177 3.259 -2.902; C -1.276 2.830 -2.632; C -1.508 1.334 -2.781; O -1.635 0.641 -1.711; O -1.556 0.837 -3.931; C 0.879 3.239 -0.472; O 0.433 2.370 0.343; O 1.027 4.451 -0.190; H 2.309 1.049 -1.585; H 1.303 0.950 -2.861; H 2.179 3.266 -2.160; H 0.214 4.358 -2.918; H 0.486 2.919 -3.904; H -1.592 3.150 -1.629; H -1.918 3.339 -3.367; O 0.615 -1.655 -1.924; O 2.429 -0.602 0.380; O -0.222 -2.421 1.012; O -2.309 0.089 1.050; O 0.429 0.481 2.579; H 2.861 -0.260 1.198; H -2.583 1.001 1.320; H 0.000 1.303 2.921; H -0.059 -1.783 -2.640; H 0.428 -3.018 0.574; H -2.618 -0.525 1.757; H -1.116 -2.788 0.786; H 3.007 -1.301 -0.002; H 0.810 -2.545 -1.553; H 0.104 -0.270 3.127; O 1.516 -3.873 -0.527; H 2.458 -3.591 -0.610; H 1.483 -4.814 -0.757; O -3.147 -1.849 2.826; H -2.283 -1.958 3.278; H -3.100 -2.459 2.058; O -1.235 -1.825 -3.899; H -0.949 -2.140 -4.769; H -1.386 -0.841 -3.993; O -2.872 2.649 1.760; H -3.698 2.777 2.250; H -2.151 2.780 2.424; O -2.743 -3.216 0.415; H -2.913 -2.691 -0.415; H -2.926 -4.141 0.194; O -0.701 2.837 3.411; H -0.186 3.631 3.098; H -0.833 2.964 4.363; O 0.666 4.953 2.444; H 0.772 4.790 1.466; H 0.151 5.772 2.510; O -0.459 -1.895 3.646; H -0.245 -2.251 2.746; H 0.025 -2.443 4.281; O 3.071 -1.378 -3.183; H 3.056 -1.918 -3.988; H 2.152 -1.422 -2.826; O 3.873 -2.570 -0.885; H 4.814 -2.762 -0.757; H 3.773 -2.196 -1.797; O -3.108 -1.707 -1.790; H -2.637 -0.845 -1.697; H -2.664 -2.095 -2.568; O 3.150 0.599 2.732; H 2.165 0.604 2.826; H 3.471 0.034 3.450"}], "run_times": ["a search by a learned potential (OrbMol-v2, with a cheap continuum), with single points by B3LYP-D4 in C-PCM water in PySCF, 2 runs (3 to 31 atoms): 18 to 640 s each on 8 vCPUs (AMD EPYC).", "relaxation of the likeliest forms by B3LYP-D4 in C-PCM water, in PySCF, 5 runs (28 to 36 atoms): 551 to 4,278 s each on 16 vCPUs (AMD EPYC, Intel Xeon).", "a search by a learned potential (OrbMol-v2, with a cheap continuum), with single points and forces by B3LYP-D4 in C-PCM water in PySCF (31 atoms): 680 s on 8 vCPUs (AMD EPYC).", "a search by a learned potential (OrbMol-v2, with a cheap continuum and a closed-shell stand-in for the centre), with single points by B3LYP-D4 in C-PCM water in PySCF (28 atoms): 506 s on 8 vCPUs (AMD EPYC).", "a search by a learned potential (OrbMol-v2, with a cheap continuum and a closed-shell stand-in for the centre), with single points and forces by B3LYP-D4 in C-PCM water in PySCF (28 atoms): 740 s on 8 vCPUs (AMD EPYC).", "relaxation of the likeliest forms by B3LYP-D4 in C-PCM water, in PySCF, 2 runs (17 to 19 atoms): 288 to 372 s each on 8 vCPUs (AMD EPYC).", "relaxation of the likeliest forms by B3LYP-D4 in C-PCM water, in PySCF (3 atoms): 17 s on 4 vCPUs (AMD EPYC).", "vibrations by B3LYP-D4 in C-PCM water, in PySCF (3 atoms): 5 s on 4 vCPUs (AMD EPYC).", "def2-TZVPD single points in PySCF, in four functionals in SMD water, and in ωB97M-V also in C-PCM and a vacuum, 8 runs (3 to 25 atoms): 11 to 1,155 s each on 4 vCPUs (AMD EPYC, Intel Xeon).", "def2-TZVPD single points in PySCF, in four functionals in SMD water, and in ωB97M-V also in C-PCM and a vacuum, 9 runs (28 to 33 atoms): 748 to 3,210 s each on 8 vCPUs (AMD EPYC, Intel Xeon).", "vibrations by B3LYP-D4 in C-PCM water, in PySCF, 6 runs (28 to 36 atoms): 1,016 to 2,473 s each on 32 vCPUs (AMD EPYC, Intel Xeon).", "vibrations by B3LYP-D4 in C-PCM water, in PySCF, 3 runs (17 to 25 atoms): 266 to 1,107 s each on 16 vCPUs (AMD EPYC).", "a search of outer waters by a learned potential (OrbMol-v2, with a cheap continuum), 9 runs (53 to 72 atoms): 602 to 1,706 s each on 32 vCPUs (AMD EPYC, Intel Xeon).", "relaxation with outer waters by B3LYP-D4 in C-PCM water, in PySCF, 12 runs (61 to 72 atoms): 1,302 to 3,515 s each on 32 vCPUs (AMD EPYC, Intel Xeon).", "a search of outer waters by a learned potential (OrbMol-v2, with a cheap continuum), with a closed-shell stand-in for the centre, 6 runs (61 to 72 atoms): 1,444 to 2,475 s each on 32 vCPUs (AMD EPYC, Intel Xeon).", "def2-TZVPD single points in PySCF, in three functionals in SMD water, 4 runs (61 to 64 atoms): 1,321 to 1,954 s each on 32 vCPUs (AMD EPYC, Intel Xeon).", "vibrations with outer waters by B3LYP-D4 in C-PCM water, in PySCF, 24 runs (53 to 69 atoms): 1,609 to 8,574 s each on 32 vCPUs (AMD EPYC, Intel Xeon).", "a search by a learned potential (OrbMol-v2, with a cheap continuum), with single points by B3LYP-D4 in C-PCM water in PySCF, 3 runs (17 to 42 atoms): 163 to 3,736 s each on 16 vCPUs (AMD EPYC, Intel Xeon).", "relaxation with outer waters by B3LYP-D4 in C-PCM water, in PySCF, 3 runs (53 atoms): 729 to 975 s each on 16 vCPUs (AMD EPYC, Intel Xeon).", "def2-TZVPD single points in PySCF, in three functionals in SMD water, 3 runs (53 atoms): 1,030 to 1,221 s each on 16 vCPUs (AMD EPYC, Intel Xeon).", "a search by a learned potential (OrbMol-v2, with a cheap continuum), with single points and forces by B3LYP-D4 in C-PCM water in PySCF (42 atoms): 4,386 s on 16 vCPUs (AMD EPYC).", "relaxation of the likeliest forms by B3LYP-D4 in C-PCM water, in PySCF, 3 runs (39 to 42 atoms): 3,558 to 5,952 s each on 32 vCPUs (AMD EPYC).", "a search by a learned potential (OrbMol-v2, with a cheap continuum and a closed-shell stand-in for the centre), with single points by B3LYP-D4 in C-PCM water in PySCF (42 atoms): 3,781 s on 16 vCPUs (AMD EPYC).", "a search by a learned potential (OrbMol-v2, with a cheap continuum and a closed-shell stand-in for the centre), with single points and forces by B3LYP-D4 in C-PCM water in PySCF (42 atoms): 4,080 s on 16 vCPUs (Intel Xeon).", "def2-TZVPD single points in PySCF, in four functionals in SMD water, and in ωB97M-V also in C-PCM and a vacuum, 5 runs (36 to 39 atoms): 1,410 to 1,734 s each on 16 vCPUs (AMD EPYC, Intel Xeon).", "def2-TZVPD single points in PySCF, in three functionals in SMD water, 2 runs (69 to 72 atoms): 2,037 to 2,063 s each on 60 vCPUs (AMD EPYC)."]}